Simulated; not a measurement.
{"formula": "Sc3PtSi3", "space_group": "C2/m", "property": "Bader charges", "method": {"name": "r²SCAN, with Bader's analysis of the density", "program": "our DFT code", "known_error": "In our tests on over 100 crystals, our DFT code's and VASP's mean charges of an element differed by 0.01 e in the median, and by about 0.3 e at most, in perchlorates, where our DFT code's match a calculation with all the electrons."}, "notes": ["Sites are numbered by element in the order of the structure's list, and are given only where an element's atoms differ by 0.05 e or more.", "A Bader charge is not an oxidation state: in a salt it's usually smaller, and in an alloy it also counts how the atoms share the space.", "Our own script averages the atoms' charges, and gives any maximum of the density on a bond between two like atoms of a non-metal or metalloid to those atoms.", "Electrons between the atoms, as in an electride, count as an atom's unless the density has a maximum there.", "The values leave out spin–orbit coupling."], "caution": "The crystal's structure or ground state is in some doubt; see the notes after the results.", "structure": {"cell": {"a": 9.923, "b": 4.056, "c": 12.957, "beta": 109.66}, "sites": [["Sc", "4i", 0.0236, 0, 0.3743], ["Sc", "4i", 0.1034, 0, 0.9241], ["Sc", "4i", 0.2381, 0, 0.2235], ["Pt", "4i", 0.2569, 0, 0.6077], ["Si", "4i", 0.3735, 0, 0.4573], ["Si", "4i", 0.3849, 0, 0.9259], ["Si", "4i", 0.4732, 0, 0.7718]], "relaxed_in": "r²SCAN", "starting_structure": "a calculated one from the Alexandria database"}, "values": {"mean_charges_e": {"Sc": 1.53, "Pt": -1.95, "Si": -0.88}, "charges_of_unlike_sites_e": {"Sc1": 1.59, "Sc2": 1.47, "Sc3": 1.55, "Si1": 0.05, "Si2": -1.51, "Si3": -1.19}, "mean_basin_volumes_Å3": {"Sc": 11.5, "Pt": 24.5, "Si": 21.3}}, "ground_state": {"method": "r²SCAN", "program": "our DFT code", "energy_above_hull_meV_per_atom": 27, "magnetic_order": "none"}, "notes_on_the_results": {"notes": ["The remaining notes are on the crystal's structure and ground state.", "The crystal lies 27 meV per atom above another structure of this formula, one from the Materials Project in space group Pnma."]}, "run_times": {"this_property": ["Our DFT code, r²SCAN single point with Bader charges (14 atoms, 400 k-points): 15 s on 16 vCPUs (AMD EPYC)."]}}